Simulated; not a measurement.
{"material": "amorphous SiO₂/largely crystalline HfO₂ with an oxide layer of 75% Ac and 25% Mg", "family": "dipole layers between amorphous silica and largely crystalline hafnia", "design": {"dopant": "Mg", "codopant": "Ac", "share": 75}, "added_cations_1e14_per_cm2": {"Ac": 5.44, "Mg": 1.81}, "method": "Learned potentials made this structure. NEP89 quenched the two films, and PET-MAD relaxed them, and then, with every mass set to 25 u, melted the middle of the stack at 5000 K, held it at 3200 K for 4.5 ps, cooled it to 1400 K in 9 ps and then to 100 K, and relaxed it. r²SCAN at 500 eV (PAW, Γ point, dipole correction) then relaxed it for up to 12 steps, towards 0.12 eV/Å. Atoms tagged 0 stayed where the potentials put them, and those tagged 2 moved as one body. The undoped stacks' and crystalline oxides' values were calculated beforehand in the DFT code, with the same PAW files. A threshold shift is the vacuum step of a blank, which is the same stack with a layer of HfO₂, less this stack's.", "check_against_measurements": "This method missed its check: for six elements, differences between mean shifts were 0.32 V off, where 0.25 was allowed and predicting no change gives 0.44. That supports a large change's direction, and not its size. The other quantities are unchecked. No measured shift was compared for Ac.", "limits": "There is no silicon channel, gate metal or fixed charge, and the layer was put at the interface by hand. The potentials have no explicit long-range electrostatics. PET-MAD's energies favour large dipoles more than r²SCAN's do, so it probably exaggerates differences between layers. The slab's free faces can set its gap. The melt's height is fixed by an assumed volume for each oxide, which the added thickness mostly repeats.", "note": "This is one small glass. Its step scatters from glass to glass by 0.6 to 1.2 V, depending on the layer, so only the mean of many is a prediction. A state's shares are as the DFT code divides it among the atoms, and another division would give other shares.", "zero_of_the_shifts": "The blank only adds HfO₂ to HfO₂, which should shift nothing, yet its vacuum step lies 0.26 ± 0.05 V from that of the stack with no layer, for an unknown cause. So the zero of these shifts is unsure by about that much, and those from the blank were mostly more negative than the measured ones.", "threshold_shift_of_all_cells_V": {"mean": -0.437, "standard_error": 0.076, "cells": 127, "mean_from_the_stack_with_no_layer": -0.168}, "r2SCAN": {"vacuum_step_hafnia_less_silica_eV": -0.892, "slab_gap_eV": 4.072, "highest_filled_state_shares": {"Si": 0.0, "O": 0.91, "Hf": 0.04, "Mg": 0.0, "Ac": 0.05}, "lowest_empty_state_shares": {"Si": 0.02, "O": 0.52, "Hf": 0.38, "Mg": 0.01, "Ac": 0.07}, "threshold_shift_V": 0.041, "largest_force_left_eV_per_angstrom": 0.933, "dopants": {"Ac": {"effective_coordination_number": 5.74, "oxygen_bond_angstrom": 2.518, "share_of_its_oxygens_on_Si": 0.43, "share_of_its_oxygens_on_Hf": 0.7}, "Mg": {"effective_coordination_number": 3.76, "oxygen_bond_angstrom": 1.929, "share_of_its_oxygens_on_Si": 0.88, "share_of_its_oxygens_on_Hf": 0.38}}, "Si_O_Si_bridges": 39, "oxygens_on_one_Si": 17, "O_O_bonds": 0}, "structure_from_the_learned_potentials": {"cell_angstrom": [10.5, 10.5, 30.0], "elements": "Si O Si O O O O O O Si O O O O Si Si O Si O Si O O O O Si O Si Si O O Si O O Si Si Si O O O Si O Si O O O Si Si Si Si O O O O O O O O O O O Si Si O O Si O O Si O O O O O O O Hf Hf O O Hf O O O Hf O O Hf O Hf O O Hf O Hf O O Hf Hf O O Hf O O Hf O O O O Hf Hf Hf O O O O O Hf O Hf O O O O O O O O Hf Hf O O O Hf Hf Hf O O O O O O Hf Hf O O Mg Ac O Ac O O O O Mg O Ac Ac O O O O Ac Ac", "tags": "0001010000110101000111100111100111110110010100100001100100011101111000111121211111212121212121111122121121212222111221222221121112212212122212221111111111111111111", "positions_angstrom": [[9.522, 5.212, 6.718], [1.116, 10.161, 7.929], [8.882, 2.516, 6.712], [3.9, 10.22, 12.02], [2.77, 6.05, 5.886], [8.216, 1.852, 13.102], [8.828, 3.955, 5.935], [6.67, 3.954, 9.285], [2.35, 8.626, 6.004], [1.227, 9.735, 6.339], [4.197, 9.817, 14.662], [7.519, 9.054, 14.64], [7.623, 1.512, 6.445], [4.295, 8.363, 10.31], [9.323, 7.994, 6.658], [3.397, 4.471, 9.479], [2.025, 3.406, 5.624], [4.542, 7.228, 9.169], [2.175, 1.933, 7.674], [3.25, 9.574, 10.7], [7.582, 0.087, 11.255], [0.872, 1.638, 9.986], [1.876, 8.582, 16.491], [5.944, 7.46, 8.35], [6.15, 8.318, 6.97], [9.93, 9.55, 10.288], [0.45, 9.573, 11.807], [9.575, 7.958, 9.679], [3.015, 0.174, 9.545], [8.635, 5.38, 8.086], [1.447, 2.0, 6.217], [7.999, 8.278, 9.953], [6.313, 2.277, 11.196], [8.589, 9.557, 15.709], [1.878, 5.775, 14.101], [0.603, 7.646, 16.389], [1.71, 0.561, 5.496], [4.246, 3.129, 9.833], [3.304, 1.681, 13.691], [3.375, 7.465, 6.454], [9.518, 6.581, 5.876], [6.978, 1.265, 12.26], [7.717, 8.217, 6.55], [4.378, 5.75, 9.784], [3.365, 7.484, 8.08], [2.111, 4.739, 6.6], [4.255, 0.388, 13.466], [8.258, 4.146, 9.061], [6.875, 0.624, 7.611], [3.033, 4.495, 7.895], [9.944, 7.774, 8.164], [9.733, 8.404, 15.938], [2.434, 4.303, 14.383], [5.924, 9.937, 7.063], [8.842, 2.826, 8.31], [1.792, 8.953, 11.137], [4.935, 7.755, 5.999], [0.576, 4.932, 7.098], [10.242, 9.147, 5.97], [3.021, 6.877, 13.92], [8.24, 9.911, 9.994], [5.787, 2.681, 9.728], [5.98, 1.523, 8.603], [10.284, 6.77, 10.448], [8.99, 1.94, 14.555], [9.18, 4.342, 10.365], [0.526, 0.454, 12.517], [1.67, 0.915, 8.827], [10.326, 1.927, 6.34], [8.086, 10.448, 8.456], [2.055, 4.467, 10.349], [10.322, 2.83, 14.432], [7.146, 4.608, 18.066], [6.589, 10.368, 19.481], [1.461, 4.658, 24.499], [8.624, 0.09, 18.915], [8.466, 6.104, 22.969], [8.025, 2.812, 15.61], [8.39, 8.992, 20.237], [3.332, 7.355, 20.284], [10.085, 4.575, 19.177], [3.028, 1.173, 18.557], [6.709, 2.268, 22.493], [9.947, 2.889, 20.364], [1.454, 2.215, 24.436], [8.101, 6.314, 20.827], [3.21, 3.511, 24.075], [4.915, 7.645, 16.242], [6.711, 3.518, 24.08], [1.581, 6.207, 20.761], [4.964, 9.909, 24.496], [3.379, 2.242, 20.333], [10.208, 7.51, 22.478], [1.405, 0.066, 19.136], [8.566, 1.14, 20.826], [1.963, 8.79, 19.821], [6.57, 8.207, 20.437], [6.55, 2.902, 16.967], [6.714, 10.238, 22.682], [8.467, 9.916, 24.494], [6.638, 1.847, 20.351], [3.214, 4.982, 22.684], [7.994, 3.569, 20.543], [6.736, 5.066, 20.038], [10.21, 10.237, 22.672], [4.993, 4.256, 16.57], [3.209, 2.261, 22.488], [10.176, 8.441, 12.659], [4.964, 0.852, 22.974], [10.214, 8.764, 24.062], [1.462, 0.849, 22.961], [10.203, 2.264, 22.482], [1.644, 0.984, 20.853], [0.791, 5.43, 12.885], [7.166, 6.092, 15.731], [8.462, 2.222, 24.445], [4.964, 6.1, 22.972], [6.568, 7.0, 18.786], [3.215, 8.763, 24.066], [6.724, 7.516, 22.487], [3.217, 7.509, 22.483], [3.216, 10.234, 22.675], [4.958, 4.661, 24.504], [5.162, 6.272, 20.88], [5.23, 3.372, 19.921], [1.463, 7.468, 24.431], [7.49, 1.932, 18.425], [1.625, 5.018, 18.902], [9.747, 6.552, 12.418], [8.474, 7.472, 24.444], [6.713, 4.988, 22.69], [7.952, 6.275, 12.877], [8.462, 0.856, 22.967], [1.463, 6.095, 22.965], [5.813, 6.065, 17.096], [4.957, 2.218, 24.449], [4.712, 8.721, 19.808], [4.969, 7.468, 24.442], [8.463, 4.666, 24.5], [10.213, 4.982, 22.68], [4.865, 1.006, 20.93], [6.719, 8.766, 24.072], [10.209, 3.512, 24.071], [1.465, 9.909, 24.486], [7.811, 9.867, 17.12], [3.268, 8.241, 15.251], [5.214, 9.841, 17.548], [10.286, 9.535, 18.504], [9.65, 4.624, 16.618], [1.43, 4.018, 17.193], [3.32, 6.11, 18.702], [10.275, 1.554, 18.923], [5.854, 0.777, 13.283], [0.359, 4.987, 9.666], [0.329, 6.654, 17.679], [6.209, 7.379, 13.95], [10.133, 7.5, 19.945], [9.242, 0.473, 15.198], [1.787, 3.485, 20.141], [0.752, 6.404, 15.22], [5.201, 1.534, 16.636], [1.363, 2.636, 12.297], [3.108, 2.768, 16.011]]}, "structure_after_r2SCAN": {"cell_angstrom": [10.5, 10.5, 30.0], "elements": "Si O Si O O O O O O Si O O O O Si Si O Si O Si O O O O Si O Si Si O O Si O O Si Si Si O O O Si O Si O O O Si Si Si Si O O O O O O O O O O O Si Si O O Si O O Si O O O O O O O Hf Hf O O Hf O O O Hf O O Hf O Hf O O Hf O Hf O O Hf Hf O O Hf O O Hf O O O O Hf Hf Hf O O O O O Hf O Hf O O O O O O O O Hf Hf O O O Hf Hf Hf O O O O O O Hf Hf O O Mg Ac O Ac O O O O Mg O Ac Ac O O O O Ac Ac", "tags": "0001010000110101000111100111100111110110010100100001100100011101111000111121211111212121212121111122121121212222111221222221121112212212122212221111111111111111111", "positions_angstrom": [[9.522, 5.212, 6.718], [1.116, 10.161, 7.929], [8.882, 2.516, 6.712], [3.988, 10.255, 11.867], [2.77, 6.05, 5.886], [8.181, 1.714, 12.96], [8.828, 3.955, 5.935], [6.67, 3.954, 9.285], [2.35, 8.626, 6.004], [1.227, 9.735, 6.339], [4.093, 9.573, 14.435], [7.213, 8.81, 14.314], [7.623, 1.512, 6.445], [4.253, 8.342, 10.302], [9.323, 7.994, 6.658], [3.386, 4.463, 9.468], [2.025, 3.406, 5.624], [4.542, 7.228, 9.169], [2.175, 1.933, 7.674], [3.233, 9.588, 10.639], [7.365, -0.01, 11.194], [0.828, 1.557, 9.977], [1.57, 8.368, 16.123], [5.944, 7.46, 8.35], [6.15, 8.318, 6.97], [9.838, 9.554, 10.295], [0.379, 9.65, 11.758], [9.509, 7.919, 9.689], [3.037, 0.168, 9.469], [8.635, 5.38, 8.086], [1.447, 2.0, 6.217], [7.93, 8.263, 9.875], [6.236, 2.267, 11.191], [8.263, 9.279, 15.403], [1.726, 5.567, 13.746], [0.299, 7.429, 16.051], [1.71, 0.561, 5.496], [4.238, 3.125, 9.792], [3.156, 1.489, 13.607], [3.375, 7.465, 6.454], [9.518, 6.581, 5.876], [6.864, 1.199, 12.209], [7.717, 8.217, 6.55], [4.369, 5.753, 9.793], [3.365, 7.484, 8.08], [2.111, 4.739, 6.6], [4.208, 0.281, 13.383], [8.258, 4.146, 9.061], [6.875, 0.624, 7.611], [3.033, 4.495, 7.895], [9.944, 7.774, 8.164], [9.411, 8.1, 15.539], [2.265, 4.141, 14.151], [5.924, 9.937, 7.063], [8.842, 2.826, 8.31], [1.756, 9.052, 11.121], [4.935, 7.755, 5.999], [0.576, 4.932, 7.098], [10.242, 9.147, 5.97], [2.795, 6.727, 13.551], [8.16, 9.887, 9.98], [5.777, 2.69, 9.71], [5.98, 1.523, 8.603], [10.14, 6.884, 10.685], [8.814, 1.702, 14.467], [9.142, 4.27, 10.383], [0.393, 0.505, 12.511], [1.67, 0.915, 8.827], [10.326, 1.927, 6.34], [8.086, 10.448, 8.456], [2.076, 4.424, 10.36], [10.12, 2.637, 14.546], [6.788, 4.253, 17.812], [6.268, 9.963, 19.241], [1.113, 4.31, 24.205], [8.291, -0.274, 18.632], [8.118, 5.755, 22.675], [7.702, 2.487, 15.431], [8.096, 8.651, 19.974], [3.001, 7.014, 19.993], [9.759, 4.291, 18.928], [2.674, 0.825, 18.248], [6.361, 1.919, 22.199], [9.594, 2.552, 20.082], [1.106, 1.866, 24.142], [7.749, 5.964, 20.551], [2.862, 3.162, 23.781], [4.566, 7.301, 15.938], [6.363, 3.169, 23.785], [1.259, 5.859, 20.492], [4.616, 9.56, 24.201], [3.036, 1.864, 20.044], [9.86, 7.162, 22.184], [1.064, -0.295, 18.821], [8.219, 0.796, 20.542], [1.628, 8.436, 19.499], [6.259, 7.876, 20.144], [6.168, 2.567, 16.706], [6.366, 9.889, 22.388], [8.119, 9.567, 24.199], [6.292, 1.476, 20.06], [2.866, 4.633, 22.389], [7.649, 3.211, 20.242], [6.385, 4.717, 19.763], [9.863, 9.888, 22.378], [4.624, 3.924, 16.354], [2.861, 1.912, 22.193], [10.13, 8.607, 12.716], [4.616, 0.503, 22.679], [9.866, 8.416, 23.767], [1.114, 0.5, 22.666], [9.855, 1.916, 22.188], [1.308, 0.595, 20.557], [0.67, 5.251, 12.483], [6.82, 5.741, 15.492], [8.114, 1.874, 24.151], [4.616, 5.751, 22.678], [6.236, 6.658, 18.51], [2.868, 8.414, 23.771], [6.376, 7.167, 22.193], [2.87, 7.16, 22.189], [2.868, 9.885, 22.381], [4.61, 4.312, 24.209], [4.804, 5.902, 20.599], [4.869, 2.998, 19.63], [1.116, 7.119, 24.137], [7.085, 1.527, 18.138], [1.311, 4.668, 18.652], [9.746, 6.718, 12.814], [8.126, 7.123, 24.15], [6.365, 4.64, 22.396], [7.935, 6.223, 12.764], [8.114, 0.507, 22.673], [1.115, 5.746, 22.671], [5.446, 5.725, 16.837], [4.609, 1.869, 24.155], [4.385, 8.361, 19.541], [4.621, 7.12, 24.148], [8.115, 4.317, 24.206], [9.865, 4.634, 22.385], [4.513, 0.641, 20.639], [6.371, 8.417, 23.777], [9.862, 3.163, 23.777], [1.117, 9.56, 24.192], [7.493, 9.487, 16.836], [3.003, 8.062, 14.914], [4.908, 9.507, 17.255], [9.952, 9.187, 18.157], [9.242, 4.371, 16.372], [1.072, 3.775, 16.932], [3.002, 5.769, 18.417], [9.92, 1.21, 18.658], [5.77, 0.806, 13.311], [0.331, 5.124, 10.347], [0.049, 6.386, 17.275], [5.906, 7.058, 13.665], [9.796, 7.112, 19.625], [9.002, 0.193, 15.041], [1.454, 3.122, 19.866], [0.434, 6.28, 14.706], [4.841, 1.202, 16.318], [1.316, 2.58, 12.188], [2.706, 2.418, 15.85]]}, "run_times": ["melt and quench of 2 cells with the learned potential PET-MAD, 64 runs (163 atoms): 2,132 to 4,833 s each on 4 vCPUs (AMD EPYC, Intel Xeon).", "r²SCAN relaxation, 127 runs (163 atoms): 269 to 2,180 s each on 16 vCPUs (AMD EPYC, Intel Xeon).", "HSE06 single point, 4 runs (163 atoms): 701 to 1,604 s each on 16 vCPUs (AMD EPYC, Intel Xeon)."]}